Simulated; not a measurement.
{"formula": "Cs3Y2Br9", "space_group": "R-3c", "property": "Bader charges", "method": {"name": "r²SCAN+rVV10, with Bader's analysis of the density", "program": "our DFT code", "known_error": "In our tests on over 100 crystals, our DFT code's and VASP's mean charges of an element differed by 0.01 e in the median, and by about 0.3 e at most, in perchlorates, where our DFT code's match a calculation with all the electrons."}, "notes": ["A Bader charge is not an oxidation state: in a salt it's usually smaller, and in an alloy it also counts how the atoms share the space.", "Our own script averages the atoms' charges, and gives any maximum of the density on a bond between two like atoms of a non-metal or metalloid to those atoms.", "The remaining notes are on the crystal's structure and ground state.", "The gap of a halide in r²SCAN+rVV10 is typically 25 to 35% too narrow, by our tests."], "values": {"mean_charges_e": {"Cs": 0.87, "Y": 2.06, "Br": -0.75}, "mean_basin_volumes_Å3": {"Cs": 39.1, "Y": 14.7, "Br": 39.8}}, "structure": {"cell": {"a": 13.521, "c": 19.125}, "sites": [["Cs", "18e", 0.3379, 0, 0.25], ["Y", "12c", 0, 0, 0.149], ["Br", "18e", 0.8408, 0, 0.25], ["Br", "36f", 0.0064, 0.1805, 0.4157]], "relaxed_in": "r²SCAN+rVV10", "starting_structure": "a measured one from the Crystallography Open Database"}, "ground_state": {"method": "r²SCAN+rVV10", "program": "our DFT code", "energy_above_hull_meV_per_atom": 0, "magnetic_order": "none"}, "run_times": {"this_property": ["Our DFT code, r²SCAN+rVV10 single point with Bader charges (28 atoms, 50 k-points): 26 s on 16 vCPUs (AMD EPYC)."]}}